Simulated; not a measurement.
{"film": "amorphous In–Ga–Zn oxide (In:Ga:Zn = 5:1:6)", "defect": "one added H", "method": "Plane-wave PAW DFT in VASP 6.6.1, with the potentials In_d, Ga_d_GW, Zn, O and H, at 450 eV, in a periodic amorphous cell of about 72 metal atoms, made self-consistent at the one k-point (¼, ¼, ¼). Each run begins with a rough one in PBEsol, which in a charged cell gives a BRMIX warning, as it starts from neutral atoms. Every run is a single point at a structure that r²SCAN relaxed in our DFT code, in a cell that a learned potential had quenched. A defect's structure is a minimum from a search about one site. It needn't be the lowest there, nor its charge the stable one. The cell has one defect for about 100 O, and a uniform background cancels any charge. Its O are matched to the perfect film's by the least movement, which also names any vacant site, and a distance from the defect is from the nearest of that site and its H. r²SCAN and LAK are meta-GGAs, and HSE06 is a screened hybrid. A shift is a core electron's binding energy, as XPS sees it, less its element's mean in the perfect cell. An initial-state shift has no hole, and is that of the depth of r²SCAN's 1s level, for the metals too. A shift with the hole comes from the cost in total energy of taking an electron from one atom's O 1s, In 3d, Ga 2p or Zn 2p shell and out of the cell, while the valence electrons relax, without spin, and the atoms and the other core electrons are held. That cost less the 1s level's depth is set against its mean over eight O, or two atoms of that metal, drawn at random from the perfect cell, and the difference is added to the initial-state shift. A defect's cell is aligned with the perfect one on the levels of the half of the atoms that lie furthest from the defect. The atoms described are any hydroxyl's O, the nearest metal to any H on metal and, where electrons are trapped, the nearby metal or pair of metals whose spheres gain most s electrons in r²SCAN. Beside an H, those must also match the metals that hold the electrons in our DFT code. If that leaves no O or no metal, the most changed one is added, which is that within 4 Å whose 1s level the defect moves most, up or down. In, Ga and Zn count as bonded to O within 2.65, 2.35 and 2.5 Å, and to H within 2.45, 2.2 and 2.25, and H to O within 1.3.", "film's_making": "The film is modelled by 7 cubic, periodic and stoichiometric cells of 162 atoms, with no surface and no hydrogen of their own. A learned potential cooled each from a melt, at 10 K/ps from 1,900 to 700 K, at no pressure. 1 more of this film's cells was dropped for beginning to crystallise. r²SCAN relaxed the cells to zero pressure, though a cube keeps a shear stress of about 1 GPa, and aged them: it put a vacancy (neutral, and +2) or a proton at each O, or a hydride beside each metal atom, relaxed, undid that and relaxed again, and kept any form that was over 0.04 eV lower with no O–O or metal–metal bond. A wider search can still find lower ones. A sputtered or ALD film isn't made so, and its structure may differ.", "known_errors": "An initial-state shift can have the wrong sign beside a defect: in our first 450 or so defects, r²SCAN's hole added 0.4 to 1.0 eV at a hydroxyl, and took 0.3 to 1.0 eV from a metal with trapped electrons, 0.2 ± 0.1 from a hydride's metal and 0.1 ± 0.2 from an O beside a vacancy. Beside a charged defect that was alone, with no free carriers, the shifts would be roughly 0.2 eV higher for each positive charge and lower for each negative one, which can be 100% of them, and that isn't added. The few drawn atoms leave the zero of the shifts with a hole unsure by about 0.04 eV, or 8% of a shift of 0.5 eV. In five defects' cells, a cutoff of 600 eV or four k-points moved r²SCAN's shifts by at most 0.01 eV, or 2% of their mean size. Between gases, such shifts were within about 5% of those of PySCF with all electrons, though each metal had only two or three gases. No larger cell was tried, and no second code has repeated a film.", "lab_check": "Against hydroxyls' measured O 1s shifts in eight crystalline hydroxides and oxyhydroxides, r²SCAN's were 14% (0.16 eV) off on average, mostly too small, which passes our bar of 25%. LAK's and HSE06's were 12% off. In amorphous InGaZnO₄, ZnGa₂O₄ and ZnAl₂O₄, seven separations of O 1s from a metal's line, less the same in that metal's own oxide, were 92% (0.23 eV) off in r²SCAN, which misses that bar, though the sources themselves scatter by 0.1 to 0.3 eV. The shifts of metal–metal bonds in GaSe and InSe had the right sign and were 33% too small, but are too few for a test. No shift at a vacancy or a hydride was checked.", "series": "XPS shifts: added H atoms in amorphous In–Ga–Zn oxide (In:Ga:Zn = 5:1:6)", "cell": {"name": "cell 5, site 76", "atoms_with_no_defect": "In30 Ga6 Zn36 O90", "side_Å": 12.78, "film's_density_g/cm³": 6.14}, "charge": "−1", "hydrogen_is": "H on metal", "atoms_within_4_Å_of_the_defect_or_described_below,_by_their_numbers_in_this_cell,_xyz_in_Å": "H 162: 0.00 0.00 0.00; Zn 67: -0.66 -0.92 1.28; In 9: -0.09 1.55 -1.04; Zn 44: 1.74 0.60 1.15; O 124: 0.64 -0.07 2.54; O 96: 1.51 0.67 -2.05; O 95: 0.44 -2.64 0.44; O 157: -2.59 -0.27 0.82; O 129: -1.39 2.56 0.40; O 141: 1.99 2.19 0.15; O 100: 2.89 -0.73 0.40; O 74: -1.96 1.02 -2.06; Zn 51: 0.22 -2.96 -1.47; Zn 59: 2.80 -0.89 -1.55; Zn 50: -3.35 0.12 -0.91; Zn 60: -2.77 1.59 1.52; O 76: -0.97 -2.10 -2.77; O 140: -1.68 -2.37 2.24; Zn 65: -1.53 -0.38 -3.41; In 3: 2.56 -2.82 0.98; O 77: -0.05 3.46 -1.91; Zn 41: 3.16 1.88 -1.50", "about_this_form": ["This form came from a search for H on metal, which usually isn't the lowest at this charge: in r²SCAN a hydroxyl beside a metal–metal bond is often lower."], "atoms": [{"line": "O 1s of atom 141", "is": "the most changed O within 4 Å", "neighbours_(and_how_many_O_each_metal_has)": "Zn at 1.90 Å (3 O), Zn at 1.97 Å (4 O), Zn at 2.04 Å (5 O), In at 2.48 Å (5 O)", "from_the_defect_Å": 2.96, "in_the_perfect_film": "Zn at 1.89 Å (3 O), Zn at 1.99 Å (4 O), Zn at 2.04 Å (4 O), In at 2.29 Å (5 O)", "moved_from_there_Å": 0.18, "initial-state_shift_in_r²SCAN_eV": -0.18, "of_which_the_change_from_the_perfect_film_eV": -0.72, "shift_with_the_hole_eV": {"r²SCAN": -0.2, "LAK": -0.23, "HSE06": -0.25}}, {"line": "Zn 2p of atom 67", "is": "the nearest metal to an H on metal", "neighbours": "O at 2.00, 2.01, 2.09 and 2.21 Å; H at 1.71 Å; nearest metal Zn at 2.85 Å", "from_the_defect_Å": 1.71, "in_the_perfect_film": "O at 1.90, 1.96, 2.03 and 2.19 Å; nearest metal Ga at 2.72 Å", "moved_from_there_Å": 0.17, "initial-state_shift_in_r²SCAN_eV": 0.33, "of_which_the_change_from_the_perfect_film_eV": -0.57, "shift_with_the_hole_eV": {"r²SCAN": 0.02, "LAK": 0.02, "HSE06": 0.03}}], "other_atoms_within_4_Å": {"columns": "the atom (and its neighbours), its distance from the defect in Å, its initial-state shift in r²SCAN, and the change in that from the perfect film, in eV", "rows": ["In 9 (5 O and 1 H, was 5 O) 1.87 -0.18 -0.60", "Zn 44 (3 O and 1 H, was 3 O) 2.17 0.34 -0.49", "O 124 (Zn4) 2.62 0.08 -0.57", "O 96 (In2Zn2) 2.63 -0.42 -0.69", "O 95 (InGaZn2) 2.72 0.32 -0.57", "O 157 (InZn3) 2.73 -0.08 -0.49", "O 129 (In3Zn) 2.94 -0.08 -0.27", "O 100 (InZn3) 3.01 -0.01 -0.13", "O 74 (In2Zn2) 3.02 0.01 -0.15", "Zn 51 (4 O) 3.31 0.41 -0.02", "Zn 59 (5 O) 3.32 -0.09 -0.17", "Zn 50 (4 O) 3.48 -0.03 -0.23", "Zn 60 (5 O) 3.54 -0.46 -0.20", "O 76 (Zn4) 3.61 0.14 0.05", "O 140 (InGaZn2) 3.66 0.21 -0.29", "Zn 65 (4 O) 3.76 -0.19 -0.02", "In 3 (5 O) 3.93 0.15 -0.17", "O 77 (In2Zn) 3.95 -0.47 -0.18", "Zn 41 (5 O, was 4 O) 3.97 -0.11 -0.25"]}, "initial-state_shifts_in_r²SCAN_of_the_cell's_90_O": {"mean_change_from_the_perfect_film_of_the_11_within_4_Å_eV": -0.37, "greatest_eV": {"here": 0.87, "at_the_same_sites_in_the_perfect_film": 0.97}, "number_over_+0.8_eV": {"here": 1, "at_the_same_sites_in_the_perfect_film": 3}}, "rough_addition_to_the_shifts_beside_the_defect_if_it_were_alone,_with_no_background_or_free_carriers,_as_a_point_charge_in_the_film's_calculated_static_permittivity_eV": -0.19, "mean_seconds_for_one_hole_on_16_vCPUs,_with_the_last_two_starting_from_r²SCAN's_orbitals": {"the start in PBEsol": 256, "r²SCAN": 409, "LAK": 704, "HSE06": 2642}, "run_times": ["r²SCAN ground state, with core levels and field gradients, in VASP, 2 runs (162 to 163 atoms): 504 to 705 s each on 16 vCPUs (AMD EPYC, Intel Xeon).", "single points with a core hole in r²SCAN, then LAK, then HSE06, in VASP, 2 runs (163 atoms): 3,362 to 4,667 s each on 16 vCPUs (AMD EPYC).", "LAK ground state, with core levels and field gradients, in VASP (163 atoms): 628 s on 16 vCPUs (Intel Xeon).", "HSE06 ground state, with core levels and field gradients, in VASP (163 atoms): 3,397 s on 16 vCPUs (AMD EPYC)."]}